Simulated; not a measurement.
{"formula": "VCoIr", "space_group": "P6_3/mmc", "property": "optical response and colour of a metal", "method": {"name": "r²SCAN", "program": "dft", "known_error": "In our tests on 21 metals, its reflectance near 633 nm missed the measured one by 4 percentage points in the median, but by 19 to 28 in copper, TiN and AuAl₂, and in an earlier test by 38 in VN."}, "notes": ["The spectrum is that of independent particles, without local fields or spin–orbit coupling. The free electrons' damping isn't calculated, but taken as 0.1 eV. The transitions between bands are smeared by 0.1 eV, and their lifetimes, which would smooth peaks and dips, are left out.", "A reflectance is a flat surface's at normal incidence, and the colour is that of its mirror reflection in daylight. They and ε are means over polarisations. The film is free-standing and has that mean ε, and the sunlight is AM1.5G. The sphere is far smaller than the wavelength, and a value for a range is a mean over photon energy.", "These are the figures of the magnetic order that is given, and can change much with that order. The plasma energy and colour can be far off if the moments are false.", "The lowest plasmon is taken as the first energy at which ε₁ rises through zero with an ε₂ under 2, or under 5 if that zero is sharp. The strongest peak of energy loss can lie far higher. Over 8 eV ε₁ often grazes zero, so the plasmon can be many eV wide, and another zero could have counted. Its energy hasn't been tested against measurement.", "The remaining notes are on the crystal's structure and ground state.", "r²SCAN puts the magnetic metals Cr, Fe and Co too low in energy beside many of their compounds, so one that has been made can seem unstable, most of all where that element is among its competing phases.", "r²SCAN can give a metal moments that are too large, or that the real one lacks, and can choose the wrong order."], "values": {"unscreened_plasma_energy_of_free_electrons_eV": 3.02, "least_unscreened_plasma_energy_over_polarisations_eV": 2.44, "polarisation_of_plasmon_and_onset": "along c", "lowest_plasmon_eV": 13.65, "interband_onset_eV": null, "reflectance_percent": {"450 nm": 67, "550 nm": 64, "633 nm": 62, "650 nm": 62}, "permittivity_at_633_nm": {"ε1": 17, "ε2": 45}, "interband_ε2": {"0.5 eV": 39, "0.75 eV": 33, "1 eV": 35, "1.25 eV": 45, "1.5 eV": 48, "2 eV": 45, "3 eV": 35, "5 eV": 9.5}, "colour_CIELAB": {"L*": 84, "a*": 0, "b*": -2, "C*": 2}, "sunlight_absorbed_by_an_opaque_piece_percent": 37, "daylight_through_a_10_nm_film_percent": 8, "width_of_hyperbolic_range_eV": 0.0, "absorption_of_a_small_sphere_in_water_um2_per_um3": {"400 to 700 nm": 5.9, "700 to 1350 nm": 2.1}, "mean_interband_ε2_from_800_to_2500_nm": 39}, "structure": {"cell": {"a": 4.064, "c": 5.248}, "sites": [["V", "2c", "1/3", "2/3", 0.25], ["Co", "2d", "1/3", "2/3", 0.75], ["Ir", "2a", 0, 0, 0]], "relaxed_in": "r²SCAN", "starting_structure": "a calculated one from the Alexandria database"}, "ground_state": {"method": "r²SCAN", "program": "dft", "energy_above_hull_meV_per_atom": 47, "magnetic_order": "antiferromagnetic"}, "notes_on_the_results": {"notes": ["The free electrons' plasma energy is 3.02 eV (2.4 across c and 3.9 along c). The plasmon is given for light polarised along c, where the crystal conducts best. That polarisation's ε₁ first rises through zero at 0.71 eV, but with an ε₂ of 38 that is too damped to count as a plasmon. The lowest zero that is sharp, or has little loss, is the plasmon at 13.65 eV.", "Up to 8 eV, the mean ε₂ of the transitions between bands has a local peak of 49 at 1.4 eV. For light polarised along c, the ε₂ of the transitions between bands is already over 1 at 0.3 eV, the lowest energy that is looked at, so no onset is given. A clear window, in which it stays under 1 just above the plasmon, is looked for only where the plasmon lies under 5 eV.", "At 633 nm, depending on the polarisation, it reflects 60% across c and 66% along c, a contrast of 6 points.", "The absorption of a small sphere of it in water has no strong, clear peak between 0.5 and 5 eV, but rises to 45 μm² per μm³ by 5 eV. The sphere's plasmon needs ε₁ near −3.5 and a small ε₂.", "From 2.04 eV to 2.68 eV, ε₁ is negative for one polarisation and positive for another, and that is the widest of several such stretches. But to count as hyperbolic it has to be larger in size than ε₂ in both, and no such range is 0.05 eV wide. Within that stretch it comes nearest at 2.28 eV, where ε is 16 + 47i across c and −6.4 + 37i along c."]}, "run_times": {"this_property": ["r²SCAN single point with independent-particle optics (6 atoms, 1,440 k-points, 55 empty bands, k·p interpolation between the k-points, spin-polarised): 38 min on 4 vCPUs (AMD EPYC)."]}}